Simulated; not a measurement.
{"material": "P6₃/mmc La(0001) on Cmc2₁ WP₂(010)", "family": "joints between two conductors", "design": {"substrate": "WP2", "film": "La", "fit": 1}, "method": "One abrupt interface between two stoichiometric slabs in vacuum, at 0 K, with the film strained to the substrate. Indices are on the axes of each space group's standard setting. Each crystal was relaxed beforehand in r²SCAN+rVV10 in VASP. The learned potential PET-MAD ranked its faces and endings, and with D3 chose the arrangement, and but for magnetic metals and some other magnets set the film's thinning and inner displacements and each slab's far face, which DFT holds as they are. r²SCAN+rVV10 in our DFT code (PAW, 480 eV, dipole correction) relaxed up to 6 Å on each side of the interface, and the same atoms of each slab alone, for up to three pairs of endings. The values are those of the pair with the highest work of separation less the cost of its two cuts, which is the potential's less what the bare slabs gain in DFT.", "check_against_measurements": {"summary": "The works were compared with published values for 30 pairs. The 6 pairs of solid elements, whose values rest on estimated surface energies, were 0.27 J/m² off (root mean square), but the 24 of a metal on a carbide, nitride or boride, mostly measured as liquid drops and then raised by 28% (the median by which the solid metals' calculated surface energies exceed their liquids' measured surface tensions), were 1.3 J/m² too high on average, and their differences hardly beat predicting none (1.15 against 1.26 J/m²). The work functions of 41 faces, nearly all of elements, were 0.31 eV off, and 0.11 eV too low on average. Works between other compounds, and the distance, are unchecked. About a fifth of the library was added after this comparison: most of its magnets, ordered alloys and semimetals, every crystal of over 24 atoms, and those with Pr, Nd or a noble gas.", "properties": {"work of separation": {"bar": "missed, with an error in a change of 1.18 J/m², against a bar of 0.45 and 1.44 for predicting no change", "least_change_taken_as_resolved": "1.45 J/m²"}, "contact potential": {"bar": "missed, with an error in a change of 0.41 eV, against a bar of 0.30 and 0.82 for predicting no change", "least_change_taken_as_resolved": "0.45 eV"}}}, "warnings": ["Nothing tests how far the two crystals would react in time, or whether this interface could be grown. Other faces, endings or oxygen contents can give very different values."], "caution": "Some of these results are doubtful; see the notes after them.", "substrate": {"formula": "WP2", "space_group": "Cmc2_1", "lattice_lengths_A": [3.172, 11.144, 4.972], "face": "(010)", "cells_in_the_ending": 1, "outer_planes_before_relaxing": "P, WP at 1.3 Å", "on_the_relaxed_bare_face": "each element's outermost atom lies at a depth of 0.0 Å for P and 1.3 Å for W", "bare_work_function_eV": 4.99}, "film": {"formula": "La", "space_group": "P6_3/mmc", "lattice_lengths_A": [3.75, 3.75, 11.956], "face": "(0001)", "cells_in_the_ending": 1, "outer_planes_before_relaxing": "La, La at 3.0 Å", "note": "The lattice lengths are the unstrained crystal's, and the bare levels the strained film's.", "bare_work_function_eV": 3.44}, "fit": "8 cells of La(0001) on 6 of WP₂(010), with [1-100] along [100], in 94.6 Å² and 140 atoms; the film is strained by −0.6% and −2.4% in the plane and +1.9% along its normal", "values": {"work_of_separation_J_per_m2": 2.86, "shortest_distance_across_A": 2.86, "contact_potential_eV": -1.56}, "standard_errors": {}, "definitions": {"work_of_separation_J_per_m2": "The energy to part the interface into two relaxed slabs, with the film still strained.", "shortest_distance_across_A": "The shortest distance between an atom of the substrate and one of the film.", "contact_potential_eV": "The film's work function less the substrate's, on the bare faces that join."}, "search": ["the learned potential PET-MAD, with D3's dispersion, relaxed 32 placings, and has a work of separation of 3.03 J/m² for this one", "WP₂ ends, before relaxing and in one cell of its face, in P, WP at 1.3 Å", "La ends, before relaxing and in one cell of its face, in La, La at 3.0 Å"], "other_endings": [], "bonding": "shortest distance across 2.86 Å (La–P, the film's atom first); contacts within 1.17 times their covalent radii and 0.7 Å of both atoms' shortest: La–P 27.5 per nm² at 2.86–3.54 Å, La–W 5.3 per nm² at 3.02–3.55 Å", "structure": {"cell_A": [[6.343, 0.0, 0.0], [0.0, 14.917, 0.0], [0.0, 0.0, 40.32]], "symbols": "P W P P W P P W P P W P P W P P W P P W P P W P P W P P W P P W P P W P P W P P W P P W P P W P P W P P W P P W P P W P P W P P W P P W P P W P P W P P W P P W P P W P P W P P W P P W P P W P P W P P W P P W P P W P La La La La La La La La La La La La La La La La La La La La La La La La La La La La La La La La", "substrate_atoms": 108, "positions_from_the_learned_potential_A": [[1.59, 3.79, 6.94], [0.0, 2.5, 8.35], [1.59, 0.56, 8.31], [1.59, 3.08, 10.09], [3.18, 4.97, 10.25], [1.59, 1.46, 11.48], [3.17, 3.98, 12.58], [1.59, 2.48, 13.78], [3.17, 0.58, 14.04], [3.17, 3.07, 15.59], [1.59, 4.97, 15.85], [3.17, 1.49, 17.05], [1.59, 3.94, 18.14], [6.34, 2.49, 19.38], [1.58, 0.59, 19.55], [1.57, 3.07, 21.28], [3.16, 4.93, 21.32], [1.6, 1.21, 22.68], [1.59, 8.76, 6.94], [0.0, 7.47, 8.35], [1.59, 5.54, 8.31], [1.59, 8.05, 10.09], [3.18, 9.94, 10.25], [1.59, 6.43, 11.48], [3.17, 8.95, 12.58], [1.59, 7.45, 13.78], [3.17, 5.55, 14.04], [3.17, 8.04, 15.59], [1.59, 9.94, 15.85], [3.17, 6.47, 17.05], [1.57, 8.91, 18.13], [6.34, 7.44, 19.38], [1.6, 5.56, 19.54], [1.6, 8.03, 21.26], [3.18, 9.93, 21.21], [1.59, 6.23, 22.68], [1.59, 13.73, 6.94], [0.0, 12.44, 8.35], [1.59, 10.51, 8.31], [1.59, 13.03, 10.09], [3.18, 14.92, 10.25], [1.59, 11.4, 11.48], [3.17, 13.93, 12.58], [1.59, 12.43, 13.78], [3.17, 10.53, 14.04], [3.17, 13.01, 15.59], [1.59, 14.91, 15.85], [3.17, 11.44, 17.05], [1.58, 13.89, 18.14], [6.34, 12.43, 19.39], [1.56, 10.54, 19.52], [1.58, 13.01, 21.29], [3.17, 14.88, 21.3], [1.56, 11.11, 22.65], [4.76, 3.79, 6.94], [3.18, 2.5, 8.35], [4.76, 0.56, 8.31], [4.76, 3.08, 10.09], [0.0, 4.97, 10.25], [4.76, 1.46, 11.48], [6.34, 3.98, 12.58], [4.76, 2.48, 13.78], [6.34, 0.58, 14.04], [6.34, 3.07, 15.59], [4.76, 4.97, 15.85], [6.34, 1.49, 17.05], [4.75, 3.94, 18.14], [3.17, 2.48, 19.4], [4.75, 0.59, 19.55], [4.76, 3.07, 21.29], [6.34, 4.98, 21.27], [4.74, 1.2, 22.7], [4.76, 8.76, 6.94], [3.18, 7.47, 8.35], [4.76, 5.54, 8.31], [4.76, 8.05, 10.09], [0.0, 9.94, 10.25], [4.76, 6.43, 11.48], [6.34, 8.95, 12.58], [4.76, 7.45, 13.78], [6.34, 5.55, 14.04], [6.34, 8.04, 15.59], [4.76, 9.94, 15.85], [6.34, 6.47, 17.05], [4.76, 8.91, 18.13], [3.17, 7.46, 19.37], [4.73, 5.55, 19.55], [4.74, 8.02, 21.27], [0.0, 9.88, 21.3], [4.73, 6.21, 22.68], [4.76, 13.73, 6.94], [3.18, 12.44, 8.35], [4.76, 10.51, 8.31], [4.76, 13.03, 10.09], [0.0, 14.92, 10.25], [4.76, 11.4, 11.48], [6.34, 13.93, 12.58], [4.76, 12.43, 13.78], [6.34, 10.53, 14.04], [6.34, 13.01, 15.59], [4.76, 14.91, 15.85], [6.34, 11.44, 17.05], [4.75, 13.89, 18.14], [3.17, 12.43, 19.38], [4.78, 10.54, 19.52], [4.76, 13.0, 21.29], [6.34, 14.88, 21.31], [4.81, 11.11, 22.65], [6.22, 12.95, 33.38], [4.13, 12.96, 30.58], [4.34, 14.6, 27.58], [3.21, 12.96, 24.03], [6.22, 1.77, 33.38], [4.13, 1.77, 30.58], [4.58, 3.9, 27.55], [3.16, 1.49, 25.16], [3.05, 14.82, 33.38], [0.96, 14.82, 30.58], [1.05, 1.91, 27.42], [0.0, 14.46, 24.65], [6.22, 5.49, 33.38], [4.13, 5.5, 30.58], [4.29, 7.65, 27.47], [3.13, 5.17, 24.97], [3.05, 3.63, 33.38], [0.96, 3.63, 30.58], [1.11, 5.29, 27.64], [0.03, 3.37, 23.96], [6.22, 9.22, 33.38], [4.13, 9.23, 30.58], [4.18, 11.14, 27.35], [3.2, 8.76, 23.99], [3.05, 7.36, 33.38], [0.96, 7.36, 30.58], [1.36, 9.22, 27.59], [6.3, 7.09, 25.0], [3.05, 11.09, 33.38], [0.96, 11.09, 30.58], [1.37, 13.26, 27.49], [0.02, 10.75, 25.08]], "relaxed_positions_A": [[1.59, 3.79, 6.94], [0.0, 2.5, 8.35], [1.59, 0.56, 8.31], [1.59, 3.08, 10.09], [3.18, 4.97, 10.25], [1.59, 1.46, 11.48], [3.17, 3.98, 12.58], [1.59, 2.48, 13.78], [3.17, 0.58, 14.04], [3.17, 3.07, 15.59], [1.59, 4.97, 15.85], [3.17, 1.49, 17.05], [1.59, 3.95, 18.14], [6.34, 2.48, 19.36], [1.59, 0.57, 19.58], [1.55, 3.04, 21.25], [3.17, 4.91, 21.35], [1.59, 1.3, 22.64], [1.59, 8.76, 6.94], [0.0, 7.47, 8.35], [1.59, 5.54, 8.31], [1.59, 8.05, 10.09], [3.18, 9.94, 10.25], [1.59, 6.43, 11.48], [3.17, 8.95, 12.58], [1.59, 7.45, 13.78], [3.17, 5.55, 14.04], [3.17, 8.04, 15.59], [1.59, 9.94, 15.85], [3.17, 6.47, 17.05], [1.58, 8.91, 18.13], [6.34, 7.44, 19.38], [1.6, 5.55, 19.56], [1.59, 7.98, 21.28], [3.17, 9.87, 21.22], [1.6, 6.25, 22.67], [1.59, 13.73, 6.94], [0.0, 12.44, 8.35], [1.59, 10.51, 8.31], [1.59, 13.03, 10.09], [3.18, 14.92, 10.25], [1.59, 11.4, 11.48], [3.17, 13.93, 12.58], [1.59, 12.43, 13.78], [3.17, 10.53, 14.04], [3.17, 13.01, 15.59], [1.59, 14.91, 15.85], [3.17, 11.44, 17.05], [1.58, 13.89, 18.15], [6.34, 12.41, 19.42], [1.57, 10.53, 19.54], [1.62, 12.96, 21.31], [3.17, 14.88, 21.37], [1.59, 11.15, 22.65], [4.76, 3.79, 6.94], [3.18, 2.5, 8.35], [4.76, 0.56, 8.31], [4.76, 3.08, 10.09], [0.0, 4.97, 10.25], [4.76, 1.46, 11.48], [6.34, 3.98, 12.58], [4.76, 2.48, 13.78], [6.34, 0.58, 14.04], [6.34, 3.07, 15.59], [4.76, 4.97, 15.85], [6.34, 1.49, 17.05], [4.75, 3.95, 18.14], [3.17, 2.46, 19.4], [4.76, 0.58, 19.58], [4.78, 3.04, 21.27], [6.33, 4.95, 21.28], [4.79, 1.3, 22.65], [4.76, 8.76, 6.94], [3.18, 7.47, 8.35], [4.76, 5.54, 8.31], [4.76, 8.05, 10.09], [0.0, 9.94, 10.25], [4.76, 6.43, 11.48], [6.34, 8.95, 12.58], [4.76, 7.45, 13.78], [6.34, 5.55, 14.04], [6.34, 8.04, 15.59], [4.76, 9.94, 15.85], [6.34, 6.47, 17.05], [4.76, 8.91, 18.13], [3.17, 7.44, 19.38], [4.74, 5.55, 19.56], [4.75, 7.99, 21.26], [0.0, 9.87, 21.33], [4.75, 6.26, 22.67], [4.76, 13.73, 6.94], [3.18, 12.44, 8.35], [4.76, 10.51, 8.31], [4.76, 13.03, 10.09], [0.0, 14.92, 10.25], [4.76, 11.4, 11.48], [6.34, 13.93, 12.58], [4.76, 12.43, 13.78], [6.34, 10.53, 14.04], [6.34, 13.01, 15.59], [4.76, 14.91, 15.85], [6.34, 11.44, 17.05], [4.76, 13.89, 18.15], [3.17, 12.42, 19.38], [4.78, 10.52, 19.54], [4.72, 12.96, 21.31], [6.34, 14.84, 21.31], [4.78, 11.15, 22.63], [5.45, 13.16, 33.47], [3.36, 13.16, 30.67], [4.4, 14.89, 27.7], [3.26, 12.96, 24.25], [5.45, 1.97, 33.47], [3.36, 1.97, 30.67], [4.5, 3.85, 27.7], [3.2, 1.58, 25.04], [2.28, 15.02, 33.47], [0.19, 15.03, 30.67], [1.07, 2.01, 27.55], [0.04, 14.5, 24.52], [5.45, 5.7, 33.47], [3.36, 5.7, 30.67], [4.32, 7.67, 27.54], [3.2, 5.2, 24.9], [2.28, 3.84, 33.47], [0.19, 3.84, 30.67], [1.17, 5.57, 27.72], [0.14, 3.49, 24.03], [5.45, 9.43, 33.47], [3.36, 9.43, 30.67], [4.23, 11.31, 27.62], [3.27, 8.92, 24.09], [2.28, 7.56, 33.47], [0.19, 7.57, 30.67], [1.35, 9.36, 27.69], [6.38, 7.18, 24.98], [2.28, 11.29, 33.47], [0.19, 11.3, 30.67], [1.27, 13.24, 27.7], [0.02, 10.9, 25.07]], "largest_force_eV_per_A": 0.065}, "notes_on_the_results": {"warnings": ["Alone, the slab of La has rearranged, moving an atom of La by 2.1 Å. Its bare levels are that slab's, and the work is measured against it."]}, "run_times": ["structure search with the learned potential PET-MAD and D3 (140 atoms): 235 s on 16 vCPUs (AMD EPYC).", "r²SCAN+rVV10 relaxation of a slab in our DFT code, 2 runs (108 to 140 atoms): 211 to 1,830 s each on 16 vCPUs (AMD EPYC, Intel Xeon).", "r²SCAN+rVV10 single point of a slab in our DFT code, 2 runs (108 to 140 atoms): 271 to 396 s each on 16 vCPUs (Intel Xeon).", "r²SCAN+rVV10 relaxation of a slab in our DFT code, 2 runs (32 atoms): 512 to 1,896 s each on 16 vCPUs (Intel Xeon).", "r²SCAN+rVV10 single point of a slab in our DFT code (32 atoms): 173 s on 16 vCPUs (Intel Xeon)."]}